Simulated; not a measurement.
{"formula": "K4Ac3NpTe8", "space_group": "R-3m", "property": "relaxed structure and formation energy", "method": {"name": "r²SCAN+rVV10", "program": "dft", "known_error": "On compounds of Pa to Cm in our tests, with or without rVV10, it missed over 50 measured formation enthalpies by 0.07 to 0.08 eV per atom and 147 volumes by 2.2% on average."}, "notes": ["A learned potential took the relaxation's first steps, and DFT finished it. No distortion of lower symmetry was looked for, except any that an order of spins or orbitals brings, so the crystal may be unstable against one.", "The values with spin–orbit coupling rest on a further run, with no atom moved and the spins started along c. All the others leave it out. With Pa to Cm we haven't tested the coupling's effect on the formation energy against measurement, and it can differ much between functionals and between programs.", "The hull is built from a list of measured and predicted phases of these elements, in the same method. Most of those were relaxed by a learned potential and then loosely by DFT, which in a few left the potential's cell as it was.", "In our tests the cohesive energies of Th to Cm missed by up to 1 eV per atom.", "A label such as K1 counts that element's sites, in the structure's order.", "The formation energy is relative to bcc K, fcc Ac, α-Np and trigonal Te.", "Our list of phases has no other structure of this formula, so none was compared.", "A partly filled 5f shell has several states in r²SCAN, and a calculation can end in one that is up to 0.1 eV per atom above the lowest, with another gap and another ranking of the magnetic orders.", "The moments on neptunium are the spins alone, without the orbital moment, which opposes the spin and is usually as large or larger. The real moments on neptunium, and their order, may be quite different, or they may vanish.", "Actinium and neptunium have no stable isotopes, so this crystal is radioactive.", "With moments on an open 5f shell, the gap in r²SCAN+rVV10 was typically one to two thirds of HSE06's in our tests, both without spin–orbit coupling, which may narrow them.", "With spin–orbit coupling a gap in r²SCAN+rVV10 is usually too narrow, so it needn't be nearer the real one than the gap without.", "r²SCAN+rVV10 can choose the wrong magnetic order, or give one to a crystal that really has none."], "caution": "Some of these results are doubtful; see the notes after them.", "values": {"formation_energy_eV_per_atom": -1.672, "energy_above_hull_meV_per_atom": null, "cohesive_energy_eV_per_atom": 4.18, "band_gap_eV": 1.38, "density_g_per_cm3": 5.47, "volume_Å3_per_atom": 39.79, "magnetic_order": "ferromagnetic", "kind_of_order_is_decided_in_this_method": false, "net_moment_μB_per_formula_unit": 4.0, "formation_energy_with_spin_orbit_eV_per_atom": -1.652, "band_gap_with_spin_orbit_eV": 1.18, "dimensions_of_bonding": 3, "is_polar": false, "nearest_neighbours_Å": {"Np–Te": 3.22, "Ac–Te": 3.32, "K–Te": 3.51}, "neighbours": {"K1": "6 Te at 3.62 Å [KTe₆ octahedron, angles 86 to 94°]", "K2": "6 Te (2 at 3.51 and 4 at 3.52 Å) [KTe₆ octahedron, angles 82 to 98°]", "Ac": "6 Te (2 at 3.32 and 4 at 3.33 Å) [AcTe₆ octahedron, angles 85 to 95°]", "Np": "6 Te at 3.22 Å [NpTe₆ octahedron]", "Te1": "3 Ac at 3.32 Å and 3 K at 3.51 Å", "Te2": "1 Np at 3.22 Å, 2 Ac at 3.33 Å and 3 K (2 at 3.52 and 1 at 3.62 Å)"}, "lowest_mixture_of_other_formulas": null, "energy_above_that_mixture_meV_per_atom": null}, "structure": {"cell": {"a": 9.535, "c": 24.257}, "sites": [["K", "3a", 0, 0, 0], ["K", "9e", 0.5, 0, 0], ["Ac", "9d", 0.5, 0, 0.5], ["Np", "3b", 0, 0, 0.5], ["Te", "6c", 0, 0, 0.2434], ["Te", "18h", 0.1614, 0.8386, 0.5743]], "relaxed_in": "r²SCAN+rVV10", "before_relaxation": {"source": "a calculated one from the Alexandria database", "space_group": "R-3m", "cell": {"a": 9.593, "c": 24.702}, "sites": [["K", "3a", 0, 0, 0], ["K", "9e", 0.5, 0, 0], ["Ac", "9d", 0.5, 0, 0.5], ["Np", "3b", 0, 0, 0.5], ["Te", "6c", 0, 0, 0.2419], ["Te", "18h", 0.1608, 0.8392, 0.5724]]}}, "notes_on_the_results": {"notes": ["Through its 6 Te, Ac shares edges with 4 Ac and 2 Np. Through its 6 Te, Np shares edges with 6 Ac. That count leaves out K.", "The magnetic order is undecided, since the lowest states are too close to rank with confidence.", "The gap depends on the order: in r²SCAN+rVV10 and on the same k-points, another state, with opposed spins and no net moment, has a gap that is 0.09 eV wider.", "Whether the band gap is direct is left open, since the calculated cell is nearly 4 copies of a smaller one, whose bands it folds together.", "A run with spin–orbit coupling can settle in several states, so it was started both afresh and from the saved density of a run without the coupling. The start from the density gives the values with the coupling, since it ended 336 meV per Np atom below the fresh start, which had a gap of 0.27 eV. These starts can't rule out a still lower state. Each run that read the density was on the DFT code, and its time includes a repeat of the run that saved it."]}, "run_times": {"relaxation_and_ground_state": ["The learned potential PET-OMat, first guess at the structure, which DFT may not use (16 atoms): 6 s on 4 vCPUs (AMD EPYC).", "r²SCAN+rVV10 single point, 4 runs (spin-polarised): from 2.5 min (16 atoms, 16 k-points, light settings) to 7.3 min (32 atoms, 4 k-points, light settings) on 4 vCPUs (Intel Xeon), summing to 15 min.", "r²SCAN+rVV10 single point, 3 runs (4 k-points, spin-polarised, light settings): from 72 s (32 atoms) to 2.1 min (64 atoms) on 16 vCPUs (Intel Xeon), summing to 4.8 min.", "r²SCAN+rVV10 relaxation, 3 runs (spin-polarised): from 48 s (16 atoms, 4×4×4 k-mesh, 2 steps) to 3.1 min (16 atoms, 16 k-points, 6 steps) on 16 vCPUs, summing to 5.5 min.", "r²SCAN+rVV10 single point with band energies, 3 runs (16 atoms, spin-polarised): from 31 s (2×2×2 k-mesh, bands at 10 k-points) to 1.7 min (4×4×4 k-mesh, bands at 3 k-points) on 16 vCPUs, summing to 2.9 min.", "r²SCAN+rVV10+SOC single point with band energies, 4 runs (16 atoms, 2×2×2 k-mesh): from 4.5 min (bands at 10 k-points) to 25 min (with a search for the band edges over many further k-points) on 16 vCPUs (Intel Xeon), summing to 54 min.", "Together these used 19 vCPU-hours."]}}